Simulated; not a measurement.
{"formula": "Cs2SnI2Cl2", "space_group": "I4/mmm", "property": "Seebeck coefficient against doping and temperature", "of": {"carriers": "holes"}, "method": {"name": "Boltzmann equation at a constant relaxation time, on r²SCAN's bands with spin–orbit coupling and without rVV10", "program": "The DFT code and BoltzTraP2 26.3.1", "known_error": "In our only tests with gaps over 1 eV in r²SCAN, on three oxides and TiCoSb, whose gaps reach 2.2 eV, it fell short of all 14 measured coefficients, typically by a third. Our checks add no k-points between the lines that a note describes, so a value can occasionally be off by several times what they show, above all where many bands cross near an edge, as in a supercell."}, "notes": ["Each mass is that of one parabolic band with as many holes and the same conductivity or Seebeck coefficient.", "While one sign of carrier conducts, the coefficient depends on how the relaxation time changes with energy, and not on its length. The second set of values has scattering in proportion to the density of states, which in doped crystals missed measurements by more, nearly always falling short, and sometimes had the wrong sign.", "The highest power factor is sought among the dopings of 10¹⁷ to 10²¹ per cm³ that give the coefficient the carriers' own sign, and leave the Fermi level within 0.5 eV of the gap.", "Doping only moves the Fermi level in the static crystal's bands, which is crude at 10²¹ per cm³. Phonon drag and polarons are left out, and whether the crystal can be so doped or so heated isn't calculated.", "The remaining notes are on the crystal's structure and ground state.", "The gap of a halide in r²SCAN+rVV10 is typically 25 to 35% too narrow, by our tests.", "With spin–orbit coupling a gap in r²SCAN+rVV10 is usually too narrow, so it needn't be nearer the real one than the gap without."], "caution": "Some of these results are doubtful; see the notes after them.", "values": {"net_doping_per_cm3": [1e+18, 1e+19, 1e+20, 1e+21], "seebeck_coefficient_microvolt_per_K": {"300 K": [428, 230, 56, null], "600 K": [489, 291, 102, null], "900 K": [526, 328, 136, null]}, "seebeck_coefficient_with_scattering_by_density_of_states_microvolt_per_K": {"300 K": [419, 221, 43, null], "600 K": [473, 275, 81, null], "900 K": [504, 306, 108, null]}, "seebeck_coefficient_by_axis_microvolt_per_K": {"a": {"300 K": [428, 230, 56, null], "600 K": [489, 291, 102, null], "900 K": [526, 328, 136, null]}, "c": {"300 K": [358, 166, 78, null], "600 K": [479, 290, 171, null], "900 K": [611, 423, 278, null]}}, "conductivity_over_relaxation_time_1e18_per_ohm_m_s": {"300 K": [0.1, 0.99, 8.4, null], "600 K": [0.09, 0.89, 7.8, null], "900 K": [0.08, 0.79, 7.1, null]}, "conductivity_over_relaxation_time_by_axis_1e18_per_ohm_m_s": {"a": {"300 K": [0.15, 1.5, 13, null], "600 K": [0.13, 1.3, 12, null], "900 K": [0.12, 1.2, 11, null]}, "c": {"300 K": [7.3e-06, 6e-05, 0.00029, null], "600 K": [4.6e-06, 4.3e-05, 0.00038, null], "900 K": [4.7e-06, 4.7e-05, 0.00052, null]}}, "undoped_seebeck_coefficient_microvolt_per_K": {"900 K": 45}, "undoped_seebeck_coefficient_with_scattering_by_density_of_states_microvolt_per_K": {"900 K": 171}, "undoped_seebeck_coefficient_by_axis_microvolt_per_K": {"a": {"900 K": 45}, "c": {"900 K": -935}}, "undoped_conductivity_over_relaxation_time_1e18_per_ohm_m_s": {"900 K": 0.00076}, "undoped_conductivity_over_relaxation_time_by_axis_1e18_per_ohm_m_s": {"a": {"900 K": 0.0011}, "c": {"900 K": 1.1e-06}}, "undoped_carriers_of_each_sign_per_cm3": {"900 K": 5000000000000000.0}, "fermi_level_below_the_valence_band_top_eV": {"300 K": [-0.08, -0.01, 0.12, null], "600 K": [-0.19, -0.07, 0.1, null], "900 K": [-0.33, -0.14, 0.08, null]}, "conductivity_mass_in_electron_masses": {"300 K": [0.28, 0.29, 0.33, null], "600 K": [0.31, 0.32, 0.36, null], "900 K": [0.35, 0.36, 0.4, null]}, "seebeck_mass_in_electron_masses": {"300 K": [0.6, 0.58, 0.41, null], "600 K": [0.48, 0.47, 0.4, null], "900 K": [0.43, 0.42, 0.38, null]}, "highest_power_factor_over_relaxation_time_1e10_W_per_m_K2_s": {"300 K": 5.7, "600 K": 10, "900 K": 14}, "doping_at_that_power_factor_per_cm3": {"300 K": 2e+19, "600 K": 4e+19, "900 K": 6e+19}, "seebeck_coefficient_at_that_power_factor_microvolt_per_K": {"300 K": 172, "600 K": 174, "900 K": 179}, "gap_of_these_bands_eV": 1.49}, "structure": {"cell": {"a": 5.555, "c": 18.804}, "sites": [["Cs", "4e", 0, 0, 0.3711], ["Sn", "2a", 0, 0, 0], ["I", "4e", 0, 0, 0.1681], ["Cl", "4c", 0, 0.5, 0]], "relaxed_in": "r²SCAN+rVV10", "starting_structure": "a calculated one from the Open Quantum Materials Database"}, "ground_state": {"method": "r²SCAN+rVV10", "program": "dft", "energy_above_hull_meV_per_atom": 0, "magnetic_order": "none"}, "notes_on_the_results": {"notes": ["The bands have a gap of 1.49 eV, against a gap of 1.66 eV without spin–orbit coupling.", "Within 0.3 eV of their top, the valence bands have maxima at the zone-boundary point k = (0.5, 0.5, 0) (one valley). Here k is in the reciprocal axes of the conventional cell. Valleys with a barrier of under 15 meV between them count as one. Where two bands cross, the interpolation can make the crossing look like a valley.", "The sums count the calculated bands' states within 1.2 eV of the band edges, with BoltzTraP2's limit on the Fermi function's argument (fd._FD_XMAX) set to 60. For the second set, our script finds the mean squared velocity at each energy in bins of 0.005 meV, on up to eight randomly shifted k-meshes.", "BoltzTraP2 interpolated the bands from 157 k-points that symmetry leaves distinct, and misses further points near the edges by about 1 meV. The crystal's lattice planes lie up to 9.4 Å apart, so each k-point near a band edge was put on a line of 12 across the zone, at right angles to those planes. As a check, the sums were repeated with lines of half as many, and with a Fourier series that is smoother from one line to the next, each time with other random shifts. That changes the given tables of Seebeck coefficients and conductivities by 3% or less, with a coefficient's size taken as at least 86 μV/K and at most 500.", "The undoped values hang on the gap, and the coefficient above all on the assumption that electrons and holes have the same relaxation time. At 900 K they hold only for a perfect crystal, since a real one's defects can outnumber so few carriers. At 300 and 600 K so few carriers cross the gap that they aren't given.", "A null Seebeck coefficient at one doping is where the Fermi level would lie over 0.5 eV beyond the gap, which wasn't calculated.", "The values without an axis are for grains of all orientations side by side. It can conduct under 5% as well along c as it does at best, so the coefficient there is of little use, and a few carriers of the other sign can set it."]}, "run_times": {"this_property": ["r²SCAN single point, 2 runs (7 atoms): 6 s (32 k-points) and 8 s (147 k-points) on 4 vCPUs (AMD EPYC).", "r²SCAN single point with band energies, 2 runs (7 atoms, 32 k-points): 9 s (bands at 16 k-points) and 11 s (bands at 51 k-points) on 4 vCPUs (AMD EPYC).", "r²SCAN+SOC single point with band energies, 4 runs (7 atoms, 32 k-points): from 8 s (bands at 16 k-points) to 16 s (bands at 45 k-points) on 16 vCPUs (AMD EPYC), summing to 49 s.", "r²SCAN+SOC single point with band energies (7 atoms, 32 k-points, bands at 37 k-points): 52 s on 4 vCPUs (Intel Xeon).", "BoltzTraP2, band interpolation and Boltzmann transport, 3 runs (7 atoms, 3 bands): from 6 s (157 irreducible k-points) to 10 s (126 irreducible k-points) on 4 vCPUs (AMD EPYC), summing to 23 s.", "BoltzTraP2, band interpolation and search for valleys (7 atoms, 3 bands, 126 irreducible k-points): 3 s on 4 vCPUs (Intel Xeon).", "Together these used 21 vCPU-minutes."]}}